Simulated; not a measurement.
{"formula": "Sr2MnNbO6", "space_group": "C2/m", "property": "magnetic ordering temperature, exchange couplings and magnons", "method": {"name": "r²SCAN+U (U = 1.7 eV on Mn) fit to collinear orders' energies, with a classical Monte Carlo", "program": "The DFT code and UppASD 6.0.2", "known_error": "On oxides and fluorides with a U it was mostly too low, and came within a quarter of the measured ordering temperature for 7 of 9 in our first test but only 1 of 11 in a second, where it gave 0.1 to 2 times the measured one, and it was far too high for a ferromagnetic iodide."}, "notes": ["These values belong to the calculated collinear order, which may well not be the real one, and another order would have others.", "The couplings are from the energies of collinear orders, with the relaxed crystal held. 20 runs were made, in cells of up to 40 atoms. The k-meshes have 36 to 90 points.", "The model leaves out anisotropy, which can hold a collinear order against a small gain.", "The Curie–Weiss temperature is much rougher than an ordering temperature, and can have the wrong sign where couplings compete.", "A coupling's neighbours are the number of such pairs that an atom of its first site has, on average.", "With the same couplings, quantum spins S would have mean-field and Curie–Weiss temperatures (S + 1)/S times as large as these classical ones.", "With a U the couplings and magnons may still be too strong. Classical spins order too low, which can hide that in the temperature.", "The remaining notes are on the crystal's structure and ground state.", "In our tests on oxides, the gap in r²SCAN with a U missed measured ones by 0.5 eV on average, and was about as often too wide as too narrow.", "r²SCAN+U can choose the wrong magnetic order, or give one to a crystal that really has none."], "caution": "Some of these results are doubtful; see the notes after them.", "values": {"neel_temperature_K": null, "mean_field_temperature_K": null, "curie_weiss_temperature_K": -52, "model_keeps_the_order": false, "magnon_bandwidth_meV": null, "mean_spins_with_what_they_induce_μB": {"Mn": 4.0}, "chief_couplings": [{"pair": "Mn–Mn", "distance_Å": 5.51, "neighbours": 4, "spins": "opposed", "J_meV": -1.88}, {"pair": "Mn–Mn", "distance_Å": 5.64, "neighbours": 2, "spins": "opposed", "J_meV": -0.54}, {"pair": "Mn–Mn", "distance_Å": 5.69, "neighbours": 6, "spins": "33% opposed", "J_meV": -0.65}, {"pair": "Mn–Mn", "distance_Å": 7.74, "neighbours": 2, "spins": "parallel", "J_meV": 0.92}, {"pair": "Mn–Mn", "distance_Å": 7.84, "neighbours": 2, "spins": "parallel", "J_meV": 1.07}, {"pair": "Mn–Mn", "distance_Å": 8.28, "neighbours": 2, "spins": "parallel", "J_meV": -2.45}]}, "structure": {"cell": {"a": 7.74, "b": 7.836, "c": 5.644, "beta": 132.85}, "sites": [["Sr", "4g", 0, 0.2473, 0], ["Mn", "2c", 0, 0, 0.5], ["Nb", "2d", 0, 0.5, 0.5], ["O", "4h", 0, 0.2463, 0.5], ["O", "4i", 0.2093, 0, 0.4276], ["O", "4i", 0.3013, 0, 0.0305]], "relaxed_in": "r²SCAN+U (U = 1.7 eV on Mn)", "starting_structure": "a calculated one from the Materials Project"}, "ground_state": {"method": "r²SCAN+U", "program": "dft", "energy_above_hull_meV_per_atom": 0, "magnetic_order": "antiferromagnetic"}, "notes_on_the_results": {"notes": ["They are fitted to E = −Σ J e·e over pairs of unit vectors, so a positive J favours parallel spins. There are 7 couplings, out to 8.3 Å, which take in those of longer bonds. The fit misses the energies by 0.08 meV per spin, where those energies span 15 meV per spin. One of the orders lies 4.7 meV per spin below the calculated order.", "All of one atom's couplings add up to: Mn +6.82 meV. In such a sum each counts as positive where it favours this order. In the model, parallel spins lie 10 meV per spin above this order, with the structure held.", "Cooled in UppASD, the model ends in another collinear order, 4.8 meV per spin below this order. That gain is 58.3% of the cooled state's energy. In that state the Mn–Mn pairs at 5.69 Å that are parallel in this order have a mean cosine of 0.00, and the Mn–Mn pairs at 8.28 Å that are parallel in this order have a mean cosine of −1.00.", "In a classical Monte Carlo (UppASD) the cooled state orders at 49 K, against 63 K in mean field. Since that state isn't the collinear order that was calculated, neither of its temperatures is given as a value."]}, "run_times": {"this_property": ["r²SCAN+U single point, 20 runs (spin-polarised): from 9 s (20 atoms, 72 k-points) to 42 s (40 atoms, 48 k-points) on 16 vCPUs, summing to 8.1 min.", "UppASD, classical Heisenberg Monte Carlo temperature scan with the model's ground state (2 spins and 18 couplings per cell, supercells of some thousands of spins): 26 s on 16 vCPUs (AMD EPYC).", "Together these used 2.3 vCPU-hours."]}}